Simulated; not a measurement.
{"formula": "ZnMo6Te6", "space_group": "C2", "property": "orbital make-up of the electronic states", "method": {"name": "r²SCAN+rVV10, with Löwdin's projections of the states", "program": "our DFT code", "known_error": "In our tests on 61 crystals, our DFT code and VASP agreed within 0.05 eV on a centre and 1 point on a share nine times in ten, but another choice of orbitals often changes a share by 10 to 60% of itself, and typically moves a centre by 0.1 eV, or by 0.3 for an early metal's d and 0.7 for a metal's p."}, "notes": ["Our DFT code projects the states on free atoms' orbitals, made orthogonal by Löwdin's method, and our own script averages over energy, so counts and shares are approximate.", "A shell's centre is the mean energy of the middle 80% of its filled states, over all its element's atoms, and its marks are the means around their 10% and 90% points. Its count includes its share of the bonds, so a formally empty shell has one too.", "In our tests against measurement (in arXiv:1505.05245 and arXiv:2007.11150), r²SCAN put the d states of Zn and Cd 1.6 to 3.2 eV too high.", "Energies are from the Fermi level, and states are counted down to −17 eV. A shell may have gaps between its marks, so its centre is a mean and needn't be a level. Weight in a distant band can pull a mark far out, and the centre too.", "Densities of states are of both spins, and are converged to about 5%, except beside narrow peaks and in dips. Those at the Fermi level are averaged over about 0.1 eV, so beside a steep edge they take in its tail.", "The rest of the states lies in shells that aren't named, such as most elements' outer s, or in no orbital, as between the atoms. Most metals' empty p shells aren't projected on, so their neighbours' counts and shares take in part of that weight.", "These states are calculated without spin–orbit coupling, which would split Te 5p."], "caution": "The crystal's structure or ground state is in some doubt; see the notes after the results.", "values": {"filled_shells": {"Zn 3d": {"electrons_per_atom": 10.0, "centre_eV": -8.25, "lower_mark_eV": -8.3, "upper_mark_eV": -8.2}, "Mo 4d": {"electrons_per_atom": 5.2, "centre_eV": -3.08, "lower_mark_eV": -5.6, "upper_mark_eV": -1.4}, "Te 5s": {"electrons_per_atom": 1.8, "centre_eV": -11.96, "lower_mark_eV": -12.7, "upper_mark_eV": -7.4}, "Te 5p": {"electrons_per_atom": 4.4, "centre_eV": -3.54, "lower_mark_eV": -5.7, "upper_mark_eV": -1.5}}, "states_at_the_fermi_level_per_eV_per_atom": 0.062, "mean_states_per_eV_per_atom_in_ranges_from_the_fermi_level": {"−1.5 to 0 eV": 0.35, "−0.3 to 0 eV": 0.053, "0 to 0.3 eV": 0.24, "0 to 1.5 eV": 0.73}, "shares_at_the_fermi_level_percent": {"Mo 4d": 78, "Te 5p": 16, "the rest": 5}, "states_at_the_fermi_level_per_eV_per_atom_of_its_element": {"Zn 3d": 0.001, "Mo 4d": 0.1, "Te 5s": 0.001, "Te 5p": 0.022}}, "structure": {"cell": {"a": 17.766, "b": 4.564, "c": 9.639, "beta": 122.49}, "sites": [["Zn", "2a", 0, 0, 0], ["Mo", "4c", 0.1485, 0.7695, 0.91], ["Mo", "4c", 0.1945, 0.2694, 0.8141], ["Mo", "4c", 0.2039, 0.2698, 0.0957], ["Te", "4c", 0.0295, 0.2808, 0.7912], ["Te", "4c", 0.1318, 0.7698, 0.6042], ["Te", "4c", 0.1566, 0.759, 0.2195]], "relaxed_in": "r²SCAN+rVV10", "starting_structure": "a guess, made by putting other elements into another crystal's structure, and relaxing or resizing it with learned potentials"}, "ground_state": {"method": "r²SCAN+rVV10", "program": "our DFT code", "energy_above_hull_meV_per_atom": 9, "magnetic_order": "none"}, "notes_on_the_results": {"notes": ["Within 1.5 eV of the Fermi level the density of states, per eV and atom and averaged over about 0.1 eV, is highest (1.37) at the lower end of that range. Within 1.5 eV of the Fermi level it is lowest (0.056) at −0.10 eV.", "The remaining notes are on the crystal's structure and ground state.", "The ground state's bands, in r²SCAN+rVV10, touch or overlap only slightly, and that functional can close a real gap."]}, "run_times": {"this_property": ["Our DFT code, r²SCAN+rVV10 single point with density of states (13 atoms, 9×9×9 k-mesh, 16×16×16 k-mesh for the density of states): 12 min on 16 vCPUs (AMD EPYC)."]}}